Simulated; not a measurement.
{"material": "amorphous SiO₂/largely crystalline HfO₂ with an oxide layer of 75% Ba and 25% Ca", "family": "dipole layers between amorphous silica and largely crystalline hafnia", "design": {"dopant": "Ca", "codopant": "Ba", "share": 75}, "added_cations_1e14_per_cm2": {"Ba": 5.44, "Ca": 1.81}, "method": "Learned potentials made this structure. NEP89 quenched the two films, and PET-MAD relaxed them, and then, with every mass set to 25 u, melted the middle of the stack at 5000 K, held it at 3200 K for 4.5 ps, cooled it to 1400 K in 9 ps and then to 100 K, and relaxed it. r²SCAN at 500 eV (PAW, Γ point, dipole correction) then relaxed it for up to 12 steps, towards 0.12 eV/Å. Atoms tagged 0 stayed where the potentials put them, and those tagged 2 moved as one body. The undoped stacks' and crystalline oxides' values were calculated beforehand in the DFT code, with the same PAW files. A threshold shift is the vacuum step of a blank, which is the same stack with a layer of HfO₂, less this stack's.", "check_against_measurements": "This method missed its check: for six elements, differences between mean shifts were 0.32 V off, where 0.25 was allowed and predicting no change gives 0.44. That supports a large change's direction, and not its size. The other quantities are unchecked. No measured shift was compared for Ba. No measured shift was compared for Ca.", "limits": "There is no silicon channel, gate metal or fixed charge, and the layer was put at the interface by hand. The potentials have no explicit long-range electrostatics. PET-MAD's energies favour large dipoles more than r²SCAN's do, so it probably exaggerates differences between layers. The slab's free faces can set its gap. The melt's height is fixed by an assumed volume for each oxide, which the added thickness mostly repeats.", "note": "This is one small glass. Its step scatters from glass to glass by 0.6 to 1.2 V, depending on the layer, so only the mean of many is a prediction. A state's shares are as the DFT code divides it among the atoms, and another division would give other shares.", "zero_of_the_shifts": "The blank only adds HfO₂ to HfO₂, which should shift nothing, yet its vacuum step lies 0.26 ± 0.05 V from that of the stack with no layer, for an unknown cause. So the zero of these shifts is unsure by about that much, and those from the blank were mostly more negative than the measured ones.", "threshold_shift_of_all_cells_V": {"mean": -1.33, "standard_error": 0.085, "cells": 128, "mean_from_the_stack_with_no_layer": -1.065}, "r2SCAN": {"vacuum_step_hafnia_less_silica_eV": -0.927, "slab_gap_eV": 4.314, "highest_filled_state_shares": {"Si": 0.02, "O": 0.94, "Hf": 0.01, "Ba": 0.02, "Ca": 0.01}, "lowest_empty_state_shares": {"Si": 0.02, "O": 0.58, "Hf": 0.07, "Ba": 0.3, "Ca": 0.02}, "threshold_shift_V": -0.601, "largest_force_left_eV_per_angstrom": 0.117, "dopants": {"Ba": {"effective_coordination_number": 5.08, "oxygen_bond_angstrom": 2.685, "share_of_its_oxygens_on_Si": 0.46, "share_of_its_oxygens_on_Hf": 0.58}, "Ca": {"effective_coordination_number": 4.39, "oxygen_bond_angstrom": 2.318, "share_of_its_oxygens_on_Si": 0.38, "share_of_its_oxygens_on_Hf": 0.62}}, "Si_O_Si_bridges": 44, "oxygens_on_one_Si": 9, "O_O_bonds": 0}, "structure_from_the_learned_potentials": {"cell_angstrom": [10.5, 10.5, 30.0], "elements": "Si O O O O O O O O O Si O Si O O Si Si Si O O O O Si O O O O O Si O O Si O O O Si Si O O O O O O O O Si O Si O O Si Si Si O Si Si Si Si O O Si O O Si O O O Si O O Si O O O Hf Hf Hf O O Hf Hf O O O O Hf O O O Hf O O Hf O O O Hf O O Hf Hf Hf O Hf O O O O Hf O Hf O O O Hf Hf O O O O Hf O Hf O Hf O O O O Hf O O O O O O O Hf O O O O Hf Hf O Ba Ba O Ba O Ca O O O Ba Ba O Ba Ca O", "tags": "1011111110001011000010010010010011111100010010001011111110001100110001112112111111112222111212121212212112212222211121222121221212221121112112221111111111111111", "positions_angstrom": [[6.875, 4.37, 11.853], [1.604, 3.578, 8.837], [8.978, 1.734, 9.683], [10.252, 3.588, 11.097], [8.006, 5.529, 12.198], [8.077, 9.823, 10.195], [7.042, 10.333, 12.801], [5.961, 4.786, 10.55], [5.499, 9.593, 10.879], [5.848, 6.997, 9.2], [1.526, 3.075, 7.304], [8.261, 9.441, 5.573], [9.158, 2.404, 11.127], [1.726, 1.472, 7.239], [9.886, 7.35, 11.913], [0.472, 7.85, 13.054], [8.939, 3.014, 6.219], [4.393, 4.19, 7.246], [9.164, 0.213, 7.696], [5.529, 4.785, 6.188], [4.011, 1.237, 10.398], [5.599, 0.946, 6.402], [9.341, 0.075, 6.078], [2.163, 0.694, 12.39], [7.541, 5.536, 7.757], [2.897, 3.779, 6.64], [4.405, 1.812, 12.852], [0.413, 10.182, 5.816], [8.28, 0.438, 9.016], [1.9, 7.233, 12.394], [4.138, 5.215, 8.479], [7.196, 8.347, 6.205], [1.449, 5.129, 10.857], [7.306, 7.964, 11.861], [0.517, 9.742, 10.552], [0.779, 0.568, 11.453], [1.602, 9.006, 9.602], [5.931, 4.287, 13.125], [1.435, 9.415, 8.056], [3.192, 10.084, 6.168], [8.231, 4.339, 5.516], [9.853, 1.198, 12.058], [5.116, 2.912, 7.942], [6.744, 0.899, 8.731], [8.477, 6.707, 9.848], [7.1, 5.345, 6.198], [7.702, 2.66, 7.243], [7.386, 6.855, 8.701], [3.028, 9.338, 10.313], [7.171, 6.848, 5.517], [1.32, 3.449, 10.44], [4.914, 5.795, 9.786], [3.257, 1.78, 11.732], [7.725, 2.992, 11.612], [4.325, 10.222, 9.963], [8.453, 6.895, 11.437], [7.044, 9.527, 11.43], [1.708, 10.411, 6.8], [7.702, 8.119, 7.735], [9.097, 1.572, 5.427], [6.756, 8.445, 16.8], [6.681, 8.016, 18.434], [4.488, 10.1, 8.397], [6.295, 1.896, 7.54], [1.518, 7.409, 9.718], [1.2, 1.707, 10.354], [5.653, 8.899, 6.223], [4.717, 10.113, 6.788], [10.487, 3.394, 6.73], [2.608, 3.249, 11.572], [2.176, 6.53, 10.914], [3.803, 6.397, 10.791], [4.7, 5.979, 24.572], [5.676, 9.717, 16.941], [8.524, 3.367, 16.045], [6.139, 9.482, 23.046], [2.375, 4.137, 20.419], [6.152, 7.316, 15.836], [10.17, 2.836, 17.083], [5.131, 2.891, 19.543], [10.393, 2.533, 19.023], [4.552, 2.621, 17.683], [1.494, 3.953, 18.657], [3.544, 2.321, 20.632], [2.259, 5.981, 24.521], [0.889, 2.481, 23.04], [9.951, 9.48, 24.572], [5.024, 0.732, 22.754], [6.38, 6.058, 20.983], [5.986, 1.389, 16.85], [4.106, 4.644, 19.655], [10.273, 7.731, 22.758], [4.913, 3.092, 14.351], [5.025, 7.73, 22.759], [8.665, 6.379, 19.759], [10.275, 4.232, 22.756], [7.507, 0.612, 20.447], [2.259, 2.481, 24.514], [7.889, 1.362, 16.446], [8.805, 4.229, 24.149], [6.142, 2.48, 23.051], [7.706, 4.57, 20.404], [9.951, 5.98, 24.572], [2.098, 7.693, 20.197], [8.881, 1.294, 19.315], [5.024, 4.229, 22.758], [2.3, 0.728, 22.559], [1.31, 9.462, 20.864], [0.89, 5.981, 23.046], [2.259, 9.484, 24.519], [3.552, 4.228, 24.147], [7.51, 2.483, 24.528], [7.552, 4.226, 22.565], [6.095, 0.875, 18.956], [7.467, 7.724, 20.412], [5.03, 9.386, 19.031], [7.552, 0.736, 22.565], [1.018, 2.453, 20.905], [7.551, 7.73, 22.564], [4.7, 9.48, 24.57], [3.553, 0.729, 24.144], [9.495, 4.035, 19.903], [6.139, 5.979, 23.048], [1.409, 5.916, 20.875], [3.554, 7.729, 24.148], [7.509, 9.484, 24.519], [1.124, 0.941, 18.702], [2.302, 4.232, 22.56], [6.045, 9.455, 20.815], [8.804, 7.73, 24.148], [9.953, 2.479, 24.569], [10.273, 0.73, 22.754], [8.59, 9.38, 20.366], [1.026, 7.538, 18.615], [4.7, 2.478, 24.573], [3.486, 0.007, 19.096], [8.248, 8.773, 16.296], [2.207, 0.764, 20.39], [7.51, 5.982, 24.521], [6.621, 2.539, 20.961], [6.687, 4.067, 18.811], [2.302, 7.73, 22.564], [0.889, 9.481, 23.044], [8.805, 0.73, 24.149], [0.075, 6.957, 14.345], [9.025, 0.291, 14.35], [0.901, 4.57, 13.578], [6.351, 3.328, 15.798], [2.29, 2.198, 16.622], [3.916, 7.786, 19.389], [8.385, 6.774, 14.995], [4.693, 1.221, 15.335], [3.32, 3.963, 14.988], [9.379, 3.124, 14.366], [4.568, 9.794, 13.682], [5.034, 5.449, 17.305], [8.787, 5.293, 16.509], [9.976, 9.497, 18.227], [10.284, 5.645, 18.328], [0.447, 9.423, 13.274]]}, "structure_after_r2SCAN": {"cell_angstrom": [10.5, 10.5, 30.0], "elements": "Si O O O O O O O O O Si O Si O O Si Si Si O O O O Si O O O O O Si O O Si O O O Si Si O O O O O O O O Si O Si O O Si Si Si O Si Si Si Si O O Si O O Si O O O Si O O Si O O O Hf Hf Hf O O Hf Hf O O O O Hf O O O Hf O O Hf O O O Hf O O Hf Hf Hf O Hf O O O O Hf O Hf O O O Hf Hf O O O O Hf O Hf O Hf O O O O Hf O O O O O O O Hf O O O O Hf Hf O Ba Ba O Ba O Ca O O O Ba Ba O Ba Ca O", "tags": "1011111110001011000010010010010011111100010010001011111110001100110001112112111111112222111212121212212112212222211121222121221212221121112112221111111111111111", "positions_angstrom": [[6.818, 4.321, 11.904], [1.604, 3.578, 8.837], [8.96, 1.739, 9.686], [10.264, 3.529, 11.154], [7.908, 5.514, 12.249], [8.07, 9.805, 10.173], [7.022, 10.339, 12.757], [5.903, 4.775, 10.609], [5.474, 9.553, 10.856], [5.848, 6.997, 9.2], [1.526, 3.075, 7.304], [8.261, 9.441, 5.573], [9.138, 2.378, 11.143], [1.726, 1.472, 7.239], [9.781, 7.399, 12.073], [0.471, 7.567, 13.227], [8.939, 3.014, 6.219], [4.393, 4.19, 7.246], [9.164, 0.213, 7.696], [5.529, 4.785, 6.188], [3.999, 1.191, 10.448], [5.599, 0.946, 6.402], [9.341, 0.075, 6.078], [2.042, 0.618, 12.309], [7.541, 5.536, 7.757], [2.897, 3.779, 6.64], [4.274, 1.631, 12.99], [0.413, 10.182, 5.816], [8.28, 0.438, 9.016], [1.87, 7.13, 12.408], [4.138, 5.215, 8.479], [7.196, 8.347, 6.205], [1.468, 5.064, 10.86], [7.222, 7.952, 11.842], [0.48, 9.69, 10.55], [0.735, 0.598, 11.298], [1.575, 8.955, 9.595], [5.918, 4.066, 13.192], [1.435, 9.415, 8.056], [3.192, 10.084, 6.168], [8.231, 4.339, 5.516], [9.834, 1.124, 12.019], [5.116, 2.912, 7.942], [6.744, 0.899, 8.731], [8.446, 6.7, 9.897], [7.1, 5.345, 6.198], [7.702, 2.66, 7.243], [7.386, 6.855, 8.701], [3.001, 9.3, 10.293], [7.171, 6.848, 5.517], [1.309, 3.423, 10.433], [4.907, 5.797, 9.793], [3.227, 1.682, 11.788], [7.719, 2.98, 11.623], [4.3, 10.187, 9.959], [8.392, 6.88, 11.501], [7.021, 9.516, 11.399], [1.708, 10.411, 6.8], [7.702, 8.119, 7.735], [9.097, 1.572, 5.427], [6.891, 8.04, 17.006], [6.853, 7.635, 18.648], [4.488, 10.1, 8.397], [6.295, 1.896, 7.54], [1.47, 7.363, 9.733], [1.146, 1.694, 10.213], [5.653, 8.899, 6.223], [4.717, 10.113, 6.788], [10.487, 3.394, 6.73], [2.568, 3.138, 11.583], [2.149, 6.479, 10.923], [3.781, 6.406, 10.779], [4.916, 5.551, 24.825], [5.802, 9.306, 17.14], [8.739, 2.985, 16.266], [6.354, 9.054, 23.298], [2.626, 3.72, 20.674], [6.317, 6.871, 16.074], [10.342, 2.524, 17.386], [5.327, 2.38, 19.731], [10.581, 2.144, 19.321], [4.774, 2.144, 17.838], [1.714, 3.534, 18.924], [3.756, 1.911, 20.895], [2.474, 5.553, 24.774], [1.104, 2.053, 23.293], [10.166, 9.053, 24.825], [5.24, 0.304, 23.007], [6.566, 5.626, 21.232], [6.197, 0.952, 16.976], [4.34, 4.168, 19.844], [10.489, 7.303, 23.01], [5.11, 2.762, 14.498], [5.241, 7.302, 23.012], [8.781, 5.936, 19.932], [10.49, 3.804, 23.009], [7.703, 0.172, 20.691], [2.474, 2.054, 24.766], [8.112, 0.972, 16.622], [9.02, 3.802, 24.402], [6.357, 2.053, 23.303], [7.858, 4.123, 20.641], [10.166, 5.553, 24.825], [2.237, 7.286, 20.434], [9.099, 0.875, 19.6], [5.24, 3.802, 23.011], [2.516, 0.301, 22.811], [1.515, 9.06, 21.115], [1.105, 5.554, 23.299], [2.474, 9.057, 24.772], [3.768, 3.801, 24.399], [7.725, 2.056, 24.781], [7.768, 3.799, 22.818], [6.365, 0.431, 19.138], [7.637, 7.293, 20.638], [5.21, 8.99, 19.252], [7.768, 0.308, 22.818], [1.228, 2.041, 21.152], [7.767, 7.303, 22.817], [4.915, 9.052, 24.822], [3.768, 0.301, 24.397], [9.681, 3.638, 20.209], [6.354, 5.552, 23.301], [1.636, 5.492, 21.119], [3.769, 7.301, 24.4], [7.725, 9.056, 24.772], [1.323, 0.548, 18.941], [2.518, 3.805, 22.812], [6.222, 9.03, 21.046], [9.019, 7.302, 24.401], [10.168, 2.052, 24.822], [10.489, 0.302, 23.007], [8.771, 8.938, 20.58], [1.121, 7.15, 18.877], [4.915, 2.05, 24.825], [3.751, -0.284, 19.352], [8.366, 8.401, 16.464], [2.403, 0.355, 20.634], [7.725, 5.554, 24.774], [6.794, 2.1, 21.2], [6.891, 3.573, 19.026], [2.517, 7.303, 22.816], [1.105, 9.053, 23.297], [9.02, 0.302, 24.401], [0.118, 6.425, 14.322], [9.051, 0.014, 14.337], [1.099, 4.188, 13.72], [6.576, 2.962, 15.923], [2.442, 1.862, 16.892], [4.033, 7.437, 19.603], [8.516, 6.381, 15.219], [5.031, 0.819, 15.353], [3.569, 3.593, 15.266], [9.618, 2.744, 14.59], [4.542, 9.565, 13.601], [5.264, 4.976, 17.498], [8.954, 4.91, 16.727], [10.108, 9.146, 18.383], [10.442, 5.214, 18.578], [0.541, 9.042, 13.8]]}, "run_times": ["melt and quench of 2 cells with the learned potential PET-MAD, 64 runs (160 atoms): 2,040 to 4,809 s each on 4 vCPUs (AMD EPYC, Intel Xeon).", "r²SCAN relaxation, 128 runs (160 atoms): 93 to 1,182 s each on 16 vCPUs (AMD EPYC, Intel Xeon).", "HSE06 single point, 4 runs (160 atoms): 399 to 710 s each on 16 vCPUs (AMD EPYC, Intel Xeon)."]}